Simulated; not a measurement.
{"formula": "V4InAl", "space_group": "P4/mmm", "property": "magnetic moments under pressure", "method": {"name": "r²SCAN, from cells of slightly less and more volume with the shape and atoms relaxed, at 0 K", "program": "dft", "known_error": "In our tests of r²SCAN on three strongly magnetic metals, the net moment's fall with pressure was within 12% of the measured one in two of them, but three times too small in YFe₂, and in 29 crystals whose d ln m/d ln V was 1 or more, another meta-GGA found no magnetic order in half, and typically differed by a factor of two in the rest."}, "notes": ["r²SCAN can give V, Cr or Mn moments that are too large, or that the real metal lacks, and may then make it far too soft. In one test, on ten metals in which a third or more of the atoms were of those elements and had at least 1 μB, three bulk moduli were 24 to 43% below the measured ones, and the rest within 18%.", "The remaining notes are on the crystal's structure and ground state.", "r²SCAN can give a metal moments that are too large, or that the real one lacks, and can choose the wrong order."], "caution": "Some of these results are doubtful; see the notes after them.", "structure": {"cell": {"a": 3.183, "c": 9.036}, "sites": [["V", "2g", 0, 0, 0.3304], ["V", "2h", 0.5, 0.5, 0.1986], ["In", "1a", 0, 0, 0], ["Al", "1d", 0.5, 0.5, 0.5]], "relaxed_in": "r²SCAN", "starting_structure": "a calculated one from the Open Quantum Materials Database"}, "values": {"log_moment_slope_with_log_volume": 7.75, "hydrostatic_bulk_modulus_GPa": 95.4}, "ground_state": {"method": "r²SCAN", "program": "dft", "energy_above_hull_meV_per_atom": 86, "magnetic_order": "antiferromagnetic"}, "notes_on_the_results": {"notes": ["With 2% less and more volume (steps of 0.02 in ln V), and the shape and atoms relaxed, in the same magnetic order, the pressure changes by +2.03 and −1.78 GPa, which is a bulk modulus of 95.4 GPa. Each 1% of volume changes a by 0.40% and c by 0.21%.", "The integral of the spin density's size, which is 0.93 μB per atom, changes by −16.38% when squeezed and by +14.62% when stretched, so d ln m/d ln V is 7.75.", "Its elastic constants didn't settle whether the structure is mechanically stable, and these results are for it with its symmetry kept."]}, "run_times": {"this_property": ["r²SCAN relaxation in a fixed cell, 7 runs (6 atoms, 968 k-points, spin-polarised): from 17 s (3 steps) to 36 s (4 steps) on 16 vCPUs, summing to 2.8 min."]}}